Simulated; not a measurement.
{"formula": "AgCuSbO4", "space_group": "Imma", "property": "refractive index and optical absorption", "method": {"name": "r²SCAN by independent particles, moved to HSE06's gap, without excitons, local fields, phonons or spin–orbit coupling", "program": "dft", "known_error": "We have no test on magnets, and in our tests on 54 other crystals with direct gaps over 1.2 eV, it missed the refractive index measured below the gap by 3% on average."}, "notes": ["The onsets share the error of HSE06's gap. In our tests on nine magnetic oxides of copper, HSE06's gap was always wider than the measured one, by 1.4 eV on average.", "The remaining notes are on the crystal's structure and ground state.", "r²SCAN binds monovalent Cu in oxides too weakly against divalent Cu and the metal, by about 0.1 eV for each Cu atom in our test against measurement. So it makes Cu₂O unstable against CuO and Cu, though the real one is stable.", "r²SCAN can choose the wrong magnetic order, or give one to a crystal that really has none."], "caution": "Some of these results are doubtful; see the notes after them.", "structure": {"cell": {"a": 5.669, "b": 6.165, "c": 10.262}, "sites": [["Ag", "4e", 0, 0.25, 0.6768], ["Cu", "4c", 0.25, 0.25, 0.25], ["Sb", "4a", 0, 0, 0], ["O", "8h", 0, 0.0438, 0.1942], ["O", "8i", 0.2293, 0.25, 0.9907]], "relaxed_in": "r²SCAN", "starting_structure": "a calculated one from the Alexandria database"}, "values": {"refractive_index_at_long_wavelengths": 2.17, "electronic_permittivity": 4.7, "refractive_index_at_589_nm": 2.46, "refractive_index_at_589_nm_by_polarisation": {"along a": 2.4, "along b": 2.66, "along c": 2.31}, "birefringence_at_long_wavelengths": 0.139, "birefringence_at_589_nm": 0.346, "abbe_number": null, "onset_of_direct_absorption_at_1_per_μm_eV": 2.04, "onset_above_band_gap_eV": 0.23, "onset_of_direct_absorption_at_10_per_μm_eV": 2.39, "direct_absorption_at_589_nm_per_μm": 1.6, "efficiency_of_an_ideal_solar_cell_0.5_μm_thick_by_direct_absorption_percent": 19.2}, "ground_state": {"method": "r²SCAN", "program": "dft", "energy_above_hull_meV_per_atom": 59, "magnetic_order": "ferromagnetic", "kind_of_order_is_decided_in_this_method": false}, "notes_on_the_results": {"notes": ["Every transition is moved up by 1.11 eV, which makes the least direct gap 1.82 eV, as in HSE06. That is also its band gap, to within 0.02 eV.", "The transition across r²SCAN's least direct gap, at Γ, is forbidden or nearly so: its Kane energy 2|p|²/m is under 0.01 eV. No transition at that point up to 3.0 eV higher has a mean Kane energy of 1 eV.", "Some polarisation reaches 1 per μm at 1.97 eV, and at 2.34 eV all of them do, a spread of 0.37 eV. By axis, it is first reached at 1.97 eV along a, 2.06 eV along b and 2.34 eV along c.", "Up to 9 eV, the mean ε₂, smoothed by 0.1 eV, has peaks of 2.6 at 2.8 eV, 2.1 at 3.8 eV and 2.7 at 5.4 eV.", "Light of 589 nm lies above the direct gap, so the index there is the real part of a complex one, which we haven't tested and which can change fast with the wavelength. The mean index rises by 0.0879 from 656 to 486 nm, for an Abbe number of 16.7, which doesn't count, since the crystal absorbs at or near those wavelengths.", "Sunlight (AM1.5G) offers 19.4 mA/cm² above the band gap of 1.81 eV, of which a film 500 nm thick on a mirror, with no reflection at its front, absorbs 13.9. With only the radiative loss of a perfect absorber with that gap, a film's efficiency would be 19.2%. That is as uncertain as the absorption near the edge.", "The shift exceeds the gap that it corrects, so the strength of the absorption near the edge is uncertain. Where that absorption is strong, the index is uncertain too, even at long wavelengths. In a magnet one shift for all transitions is crude, and those within an ion's own shell, which colour many such crystals, are missing. If p, d or f levels of Sb form a band edge, spin–orbit coupling mixes them, which can brighten a weak or forbidden transition, though not one that parity forbids, and can shrink the spread between polarisations.", "The remaining notes are on the crystal's structure and ground state.", "The magnetic order is undecided, since the lowest states are too close to rank with confidence.", "The gap depends on the order: in r²SCAN and on the same k-points, another state, with opposed spins and no net moment, has a gap that is 0.07 eV wider.", "Without a U, the gap in r²SCAN of a compound with moments on an open d shell can be several times too narrow."]}, "run_times": {"this_property": ["HSE06 single point with band energies (14 atoms, 48 k-points, bands at 5 k-points, spin-polarised): 48 s on 16 vCPUs (AMD EPYC).", "r²SCAN single point with independent-particle optics (14 atoms, 256 k-points, 119 bands, k·p interpolation between the k-points, spin-polarised): 45 s on 16 vCPUs (AMD EPYC).", "r²SCAN single point with independent-particle optics (14 atoms, 256 k-points, 1 k-point for the optics, 19 empty bands, spin-polarised): 29 s on 16 vCPUs (AMD EPYC).", "Together these used 33 vCPU-minutes."]}}